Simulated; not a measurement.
{"series": "Ions by the loss of OEt from Sb(OEt)ₙ, in the gas", "what_changes": "the number of OEt ligands, n", "about": "These values are gathered from the members' own records, and the series may have further members that aren't given here. A pair of members is compared in the methods that have both. The methods disagree on it if two put it in opposite orders, each by more than any stated margin, and it's otherwise too close to tell if one is within that margin. Signs are counted likewise. A percentage is null where the mean size is within the margin. Agreement between methods doesn't show that they're right.", "quantities": [{"quantity": "the threshold at 0 K of dissociative attachment, with the electron on what is lost, in eV", "methods_and_checks": ["A threshold is the least energy that an electron has to bring for the parts at rest, with no barrier or resonance calculated, and a negative one means that the step gives out energy. Single points in PySCF, in a triple-zeta basis with diffuse functions (quadruple zeta for CCSD(T)), on ωB97X-D3(BJ) structures, with a shared spin–orbit shift and, unless the value is vertical, zero-point energy. A member may never have been made. Each ion has the lowest form that any start reached. Other isomers weren't searched for, and may lie lower. Thresholds of attachment aren't checked against measurements."], "members": [{"member": "e⁻ + Sb(OEt) → Sb + OEt⁻", "ωB97M-V": 0.9, "PBE0-D3(BJ)": 0.91, "r²SCAN-D4": 0.88, "B2GP-PLYP-D3(BJ)": 0.91, "CCSD(T)": 0.79}, {"member": "e⁻ + Sb(OEt)2 → Sb(OEt) + OEt⁻", "ωB97M-V": 1.26, "PBE0-D3(BJ)": 1.22, "r²SCAN-D4": 1.18, "B2GP-PLYP-D3(BJ)": 1.26, "CCSD(T)": 1.25}, {"member": "e⁻ + Sb(OEt)3 → Sb(OEt)2 + OEt⁻", "ωB97M-V": 1.65, "PBE0-D3(BJ)": 1.58, "r²SCAN-D4": 1.54, "B2GP-PLYP-D3(BJ)": 1.68, "CCSD(T)": 1.74}], "agreement": {"margin": 0.05, "all methods": {"on_each_member's_sign": {"agree": 3, "disagree": 0}, "on_each_pair's_order": {"agree": 3, "disagree": 0}}, "PBE0-D3(BJ) against ωB97M-V": {"on_each_member's_sign": {"agree": 3, "disagree": 0}, "on_each_pair's_order": {"agree": 3, "disagree": 0}, "mean_difference": -0.0333, "mean_absolute_difference_as_percent_of_the_mean_size": 3.1, "mean_absolute_difference_in_changes_between_members_as_percent_of_their_mean_size": 10.7}, "r²SCAN-D4 against ωB97M-V": {"on_each_member's_sign": {"agree": 3, "disagree": 0}, "on_each_pair's_order": {"agree": 3, "disagree": 0}, "mean_difference": -0.07, "mean_absolute_difference_as_percent_of_the_mean_size": 5.5, "mean_absolute_difference_in_changes_between_members_as_percent_of_their_mean_size": 12.0}, "B2GP-PLYP-D3(BJ) against ωB97M-V": {"on_each_member's_sign": {"agree": 3, "disagree": 0}, "on_each_pair's_order": {"agree": 3, "disagree": 0}, "mean_difference": 0.0133, "mean_absolute_difference_as_percent_of_the_mean_size": 1.0, "mean_absolute_difference_in_changes_between_members_as_percent_of_their_mean_size": 4.0}, "CCSD(T) against ωB97M-V": {"on_each_member's_sign": {"agree": 3, "disagree": 0}, "on_each_pair's_order": {"agree": 3, "disagree": 0}, "mean_difference": -0.01, "mean_absolute_difference_as_percent_of_the_mean_size": 5.5, "mean_absolute_difference_in_changes_between_members_as_percent_of_their_mean_size": 26.7}}}, {"quantity": "the threshold at 0 K of dissociative ionisation, in eV", "methods_and_checks": ["A threshold is the least energy that an electron has to bring for the parts at rest, with no barrier or resonance calculated, and a negative one means that the step gives out energy. Single points in PySCF, in a triple-zeta basis with diffuse functions (quadruple zeta for CCSD(T)), on ωB97X-D3(BJ) structures, with a shared spin–orbit shift and, unless the value is vertical, zero-point energy. A member may never have been made. Each ion has the lowest form that any start reached. Other isomers weren't searched for, and may lie lower. The check that follows covers only the members that are marked as within it. On 16 measured thresholds of dissociative ionisation (of halomethanes, three hydrides and three carbonyls), ωB97M-V is off by a mean of 0.25 eV (2.1%), which passes the limit of 3% that was set beforehand, as do its trends."], "members": [{"member": "e⁻ + Sb(OEt) → Sb⁺ + OEt + 2 e⁻", "note": "One determinant may give only part of the spin–orbit lowering of the free Sb⁺, so thresholds that produce it may be too high. OEt keeps 1 imaginary mode, of up to 64i cm⁻¹, which pushing the atoms that way didn't remove.", "ωB97M-V": 11.03, "PBE0-D3(BJ)": 11.11, "r²SCAN-D4": 11.25, "B2GP-PLYP-D3(BJ)": 11.13, "CCSD(T)": 11.16}, {"member": "e⁻ + Sb(OEt)2 → Sb(OEt)⁺ + OEt + 2 e⁻", "note": "OEt keeps 1 imaginary mode, of up to 64i cm⁻¹, which pushing the atoms that way didn't remove.", "ωB97M-V": 10.35, "PBE0-D3(BJ)": 10.27, "r²SCAN-D4": 10.27, "B2GP-PLYP-D3(BJ)": 10.36, "CCSD(T)": 10.48}, {"member": "e⁻ + Sb(OEt)3 → Sb(OEt)2⁺ + OEt + 2 e⁻", "note": "OEt keeps 1 imaginary mode, of up to 64i cm⁻¹, which pushing the atoms that way didn't remove.", "ωB97M-V": 10.03, "PBE0-D3(BJ)": 9.84, "r²SCAN-D4": 9.79, "B2GP-PLYP-D3(BJ)": 10.0, "CCSD(T)": 10.17}], "agreement": {"margin": 0.05, "all methods": {"on_each_member's_sign": {"agree": 3, "disagree": 0}, "on_each_pair's_order": {"agree": 3, "disagree": 0}}, "PBE0-D3(BJ) against ωB97M-V": {"on_each_member's_sign": {"agree": 3, "disagree": 0}, "on_each_pair's_order": {"agree": 3, "disagree": 0}, "mean_difference": -0.0633, "mean_absolute_difference_as_percent_of_the_mean_size": 1.1, "mean_absolute_difference_in_changes_between_members_as_percent_of_their_mean_size": 27.0}, "r²SCAN-D4 against ωB97M-V": {"on_each_member's_sign": {"agree": 3, "disagree": 0}, "on_each_pair's_order": {"agree": 3, "disagree": 0}, "mean_difference": -0.0333, "mean_absolute_difference_as_percent_of_the_mean_size": 1.7, "mean_absolute_difference_in_changes_between_members_as_percent_of_their_mean_size": 46.0}, "B2GP-PLYP-D3(BJ) against ωB97M-V": {"on_each_member's_sign": {"agree": 3, "disagree": 0}, "on_each_pair's_order": {"agree": 3, "disagree": 0}, "mean_difference": 0.0267, "mean_absolute_difference_as_percent_of_the_mean_size": 0.4, "mean_absolute_difference_in_changes_between_members_as_percent_of_their_mean_size": 13.0}, "CCSD(T) against ωB97M-V": {"on_each_member's_sign": {"agree": 3, "disagree": 0}, "on_each_pair's_order": {"agree": 3, "disagree": 0}, "mean_difference": 0.133, "mean_absolute_difference_as_percent_of_the_mean_size": 1.3, "mean_absolute_difference_in_changes_between_members_as_percent_of_their_mean_size": 1.0}}}, {"quantity": "the threshold at 0 K of dissociative attachment, with the electron on what remains, in eV", "methods_and_checks": ["A threshold is the least energy that an electron has to bring for the parts at rest, with no barrier or resonance calculated, and a negative one means that the step gives out energy. Single points in PySCF, in a triple-zeta basis with diffuse functions (quadruple zeta for CCSD(T)), on ωB97X-D3(BJ) structures, with a shared spin–orbit shift and, unless the value is vertical, zero-point energy. A member may never have been made. Each ion has the lowest form that any start reached. Other isomers weren't searched for, and may lie lower. Thresholds of attachment aren't checked against measurements."], "members": [{"member": "e⁻ + Sb(OEt) → Sb⁻ + OEt", "note": "OEt keeps 1 imaginary mode, of up to 64i cm⁻¹, which pushing the atoms that way didn't remove.", "ωB97M-V": 1.38, "PBE0-D3(BJ)": 1.32, "r²SCAN-D4": 1.3, "B2GP-PLYP-D3(BJ)": 1.55, "CCSD(T)": 1.47}, {"member": "e⁻ + Sb(OEt)2 → Sb(OEt)⁻ + OEt", "note": "OEt keeps 1 imaginary mode, of up to 64i cm⁻¹, which pushing the atoms that way didn't remove.", "ωB97M-V": 1.62, "PBE0-D3(BJ)": 1.55, "r²SCAN-D4": 1.56, "B2GP-PLYP-D3(BJ)": 1.78, "CCSD(T)": 1.75}, {"member": "e⁻ + Sb(OEt)3 → Sb(OEt)2⁻ + OEt", "note": "OEt keeps 1 imaginary mode, of up to 64i cm⁻¹, which pushing the atoms that way didn't remove.", "ωB97M-V": 1.94, "PBE0-D3(BJ)": 1.86, "r²SCAN-D4": 1.89, "B2GP-PLYP-D3(BJ)": 2.11, "CCSD(T)": 2.11}], "agreement": {"margin": 0.05, "all methods": {"on_each_member's_sign": {"agree": 3, "disagree": 0}, "on_each_pair's_order": {"agree": 3, "disagree": 0}}, "PBE0-D3(BJ) against ωB97M-V": {"on_each_member's_sign": {"agree": 3, "disagree": 0}, "on_each_pair's_order": {"agree": 3, "disagree": 0}, "mean_difference": -0.07, "mean_absolute_difference_as_percent_of_the_mean_size": 4.3, "mean_absolute_difference_in_changes_between_members_as_percent_of_their_mean_size": 3.6}, "r²SCAN-D4 against ωB97M-V": {"on_each_member's_sign": {"agree": 3, "disagree": 0}, "on_each_pair's_order": {"agree": 3, "disagree": 0}, "mean_difference": -0.0633, "mean_absolute_difference_as_percent_of_the_mean_size": 3.8, "mean_absolute_difference_in_changes_between_members_as_percent_of_their_mean_size": 5.4}, "B2GP-PLYP-D3(BJ) against ωB97M-V": {"on_each_member's_sign": {"agree": 3, "disagree": 0}, "on_each_pair's_order": {"agree": 3, "disagree": 0}, "mean_difference": 0.167, "mean_absolute_difference_as_percent_of_the_mean_size": 10.1, "mean_absolute_difference_in_changes_between_members_as_percent_of_their_mean_size": 1.8}, "CCSD(T) against ωB97M-V": {"on_each_member's_sign": {"agree": 3, "disagree": 0}, "on_each_pair's_order": {"agree": 3, "disagree": 0}, "mean_difference": 0.13, "mean_absolute_difference_as_percent_of_the_mean_size": 7.9, "mean_absolute_difference_in_changes_between_members_as_percent_of_their_mean_size": 14.3}}}]}